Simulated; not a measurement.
{"formula": "Cs2NaTlF6", "space_group": "Fm-3m", "property": "phonon spectrum", "method": {"name": "harmonic phonons by finite displacements in r²SCAN", "program": "The DFT code for the forces and phonopy 4.13 for the interpolation, with our own scripts for the force constants and sums", "known_error": "In our tests of r²SCAN on insulators without moments, the highest optical frequency at Γ, without any longitudinal shift, was typically 1.3% from the measured one (91 crystals) and the entropy at 298 K 1.2% (62), with nine in ten within about 6 and 4%, but one soft polar mode was 30% too low."}, "notes": ["The force constants are from frozen waves at 8 distinct wavevectors, on a superlattice that is at least 25 Å across.", "The LO–TO splitting is from Born charges and ε∞ found by perturbation theory with r²SCAN.", "The sums over the modes are given whether or not the crystal survives to each temperature, and leave out anharmonicity and thermal expansion.", "An instability between the calculated wavevectors could be missed, as could a weak one to a uniform strain.", "The Debye temperature is that of a Debye spectrum with the same mean frequency, and can lie far from the usual one, which rests on the sound waves.", "The dispersion's lines are in the reciprocal axes of the conventional cell, and run from Γ up to the wave that doubles the primitive cell. At ζ = 0 the longitudinal modes have their shift for that direction.", "The vibrations are calculated without spin–orbit coupling, which can shift them with such heavy atoms.", "The remaining notes are on the crystal's structure and ground state.", "The gap of a halide in r²SCAN is typically 25 to 35% too narrow, by our tests."], "values": {"has_imaginary_modes": false, "highest_frequency_cm-1": 456, "optical_frequencies_at_gamma_cm-1": [71, 71, 71, 81, 81, 81, 90, 90, 90, 129, 129, 129, 156, 156, 156, 181, 181, 181, 196, 196, 196, 307, 307, 392, 392, 392, 456], "frequencies_at_zone_boundary_cm-1": {"L": [47, 47, 62, 62, 66, 72, 86, 86, 86, 103, 109, 109, 119, 141, 141, 161, 161, 169, 169, 172, 194, 194, 214, 236, 326, 326, 380, 380, 436, 453], "X": [55, 55, 59, 59, 60, 76, 78, 78, 84, 95, 124, 124, 135, 135, 140, 158, 158, 161, 161, 167, 204, 204, 215, 249, 306, 377, 392, 392, 397, 449]}, "dispersion_cm-1": {"(ζ, 0, 0)": {"ζ = 0": [0, 0, 0, 71, 71, 71, 81, 81, 87, 90, 90, 90, 129, 129, 129, 156, 156, 181, 181, 181, 188, 197, 197, 241, 307, 307, 392, 392, 432, 456], "ζ = 1/2": [34, 34, 56, 66, 68, 68, 80, 80, 92, 93, 105, 105, 133, 133, 135, 157, 157, 172, 172, 174, 198, 201, 201, 243, 306, 333, 392, 392, 422, 454], "ζ = 1": [55, 55, 59, 59, 60, 76, 78, 78, 84, 95, 124, 124, 135, 135, 140, 158, 158, 161, 161, 167, 204, 204, 215, 249, 306, 377, 392, 392, 397, 449]}, "(ζ, ζ, 0)": {"ζ = 0": [0, 0, 0, 71, 71, 71, 81, 81, 87, 90, 90, 90, 129, 129, 129, 156, 156, 181, 181, 181, 188, 197, 197, 241, 307, 307, 392, 392, 432, 456], "ζ = 1/2": [44, 46, 62, 64, 66, 71, 78, 85, 89, 103, 107, 109, 126, 136, 143, 157, 158, 169, 173, 182, 182, 194, 222, 237, 324, 326, 380, 393, 428, 452], "ζ = 1": [55, 55, 59, 59, 60, 76, 78, 78, 84, 95, 124, 124, 135, 135, 140, 158, 158, 161, 161, 167, 204, 204, 215, 249, 306, 377, 392, 392, 397, 449]}, "(ζ, ζ, ζ)": {"ζ = 0": [0, 0, 0, 71, 71, 71, 81, 81, 87, 90, 90, 90, 129, 129, 129, 156, 156, 181, 181, 181, 188, 197, 197, 241, 307, 307, 392, 392, 432, 456], "ζ = 1/4": [30, 30, 51, 68, 68, 68, 84, 84, 86, 95, 100, 100, 125, 136, 136, 157, 157, 176, 176, 179, 196, 196, 198, 240, 315, 315, 387, 387, 434, 455], "ζ = 1/2": [47, 47, 62, 62, 66, 72, 86, 86, 86, 103, 109, 109, 119, 141, 141, 161, 161, 169, 169, 172, 194, 194, 214, 236, 326, 326, 380, 380, 436, 453]}}, "density_of_states": {"bin_width_cm-1": 25, "percent_of_modes": [0, 4, 15, 12, 9, 9, 14, 9, 3, 4, 0, 0, 4, 2, 0, 7, 2, 3, 2]}, "mean_frequency_cm-1": 177, "mean_frequency_by_element_cm-1": {"Cs": 68, "Na": 192, "Tl": 119, "F": 220}, "debye_temperature_of_the_mean_frequency_K": 339, "widest_gap_cm-1": 57, "branch_groups": [{"branches": 15, "range_cm-1": [0, 143], "kinetic_energy_percent": {"F": 44, "Cs": 40, "Tl": 15}}, {"branches": 9, "range_cm-1": [156, 249], "kinetic_energy_percent": {"F": 64, "Na": 31}}, {"branches": 5, "range_cm-1": [306, 436], "kinetic_energy_percent": {"F": 93}}, {"branches": 1, "range_cm-1": [449, 456], "kinetic_energy_percent": {"F": 99}}], "zero_point_energy_meV_per_atom": 32.9, "vibrational_free_energy_meV_per_atom": {"50 K": 32, "100 K": 27, "200 K": 6, "298 K": -25, "600 K": -165, "1000 K": -408}, "vibrational_entropy_J_per_K_mol_atoms": {"50 K": 5.0, "100 K": 13.5, "200 K": 26.4, "298 K": 35.3, "600 K": 52.0, "1000 K": 64.5}, "isochoric_heat_capacity_J_per_K_mol_atoms": {"50 K": 8.7, "100 K": 15.7, "200 K": 21.2, "298 K": 23.0, "600 K": 24.4, "1000 K": 24.8}, "isochoric_specific_heat_at_298_K_J_per_g_K": 0.379, "mean_on_site_force_constant_N_per_m": {"Cs": 40, "Na": 52, "Tl": 302, "F": 70}, "rms_displacement_along_one_axis_at_298_K_Å": {"Cs": 0.125, "Na": 0.115, "Tl": 0.094, "F": 0.142}, "rms_displacement_along_one_axis_at_0_K_Å": {"Cs": 0.045, "Na": 0.064, "Tl": 0.033, "F": 0.074}}, "structure": {"cell": {"a": 8.99}, "sites": [["Cs", "8c", 0.25, 0.25, 0.25], ["Na", "4a", 0, 0, 0], ["Tl", "4b", 0.5, 0.5, 0.5], ["F", "24e", 0.2576, 0, 0]], "relaxed_in": "r²SCAN", "starting_structure": "a calculated one from the Materials Project"}, "ground_state": {"method": "r²SCAN", "program": "dft", "energy_above_hull_meV_per_atom": 0, "magnetic_order": "none"}, "notes_on_the_results": {"notes": ["The optical frequencies at Γ are without the shift of the longitudinal modes, which takes none above the highest.", "The zone's boundary is listed only where a wave doubles the cell. The softest mode there has 54% of its kinetic energy on Cs, 33% on Tl and 13% on F, and moves the atoms mostly across the wavevector. Cs moves furthest."]}, "run_times": {"this_property": ["r²SCAN single point, 13 runs: from 8 s (10 atoms, 4×4×4 k-mesh) to 26 s (20 atoms, 32 k-points) on 4 vCPUs (AMD EPYC), summing to 4.2 min.", "r²SCAN single point, 25 runs (40 atoms, 16 k-points): 13 to 21 s each on 16 vCPUs (AMD EPYC), summing to 6.6 min.", "r²SCAN DFPT permittivity and Born charges with their ground state (10 atoms, 4×4×4 k-mesh, further k-points of its own for the field's response): 16 s on 4 vCPUs (AMD EPYC).", "phonopy, phonon spectrum and thermal properties from given force constants (10 atoms): 2 s on 4 vCPUs (AMD EPYC).", "phonopy, phonon density of states from given force constants (10 atoms): 2 s on 4 vCPUs (AMD EPYC).", "phonopy, phonon dispersion from given force constants (10 atoms): 2 s on 4 vCPUs (AMD EPYC).", "Together these used 2.1 vCPU-hours."]}}